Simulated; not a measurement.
{"formula": "MgMn2S4", "space_group": "Imma", "property": "Bader charges", "method": {"name": "r²SCAN, with Bader's analysis of the density", "program": "our DFT code", "known_error": "In our tests on over 100 crystals, our DFT code's and VASP's mean charges of an element differed by 0.01 e in the median, and by about 0.3 e at most, in perchlorates, where our DFT code's match a calculation with all the electrons."}, "notes": ["Sites are numbered by element in the order of the structure's list, and are given only where an element's atoms differ by 0.05 e or more.", "A Bader charge is not an oxidation state: in a salt it's usually smaller, and in an alloy it also counts how the atoms share the space.", "Our own script averages the atoms' charges, and gives any maximum of the density on a bond between two like atoms of a non-metal or metalloid to those atoms.", "The remaining notes are on the crystal's structure and ground state.", "r²SCAN can choose the wrong magnetic order, or give one to a crystal that really has none."], "caution": "The crystal's structure or ground state is in some doubt; see the notes after the results.", "structure": {"cell": {"a": 7.07, "b": 7.352, "c": 10.174}, "sites": [["Mg", "4a", 0, 0, 0], ["Mn", "4b", 0, 0, 0.5], ["Mn", "4c", 0.25, 0.25, 0.25], ["S", "8h", 0, 0.0316, 0.2507], ["S", "8i", 0.2489, 0.25, 0.4839]], "relaxed_in": "r²SCAN", "starting_structure": "a calculated one from the Alexandria database"}, "values": {"mean_charges_e": {"Mg": 1.7, "Mn": 1.34, "S": -1.09}, "charges_of_unlike_sites_e": {"Mn1": 1.31, "Mn2": 1.37, "S1": -0.96, "S2": -1.23}, "mean_basin_volumes_Å3": {"Mg": 5.6, "Mn": 10.2, "S": 26.5}}, "ground_state": {"method": "r²SCAN", "program": "our DFT code", "energy_above_hull_meV_per_atom": 42, "magnetic_order": "antiferromagnetic"}, "notes_on_the_results": {"notes": ["The remaining notes are on the crystal's structure and ground state.", "Learned potentials relaxed some other structures of this formula and put them higher, and DFT didn't calculate them, so one may still be lower.", "In its magnetic order, a distortion shifts atoms by up to 0.05 Å, which is averaged out in the structure that is given.", "Calculated moments can open a gap as narrow as this crystal's in one that is really a metal, as r²SCAN's do in TaSe₂, though a real gap may also be wider."]}, "run_times": {"this_property": ["Our DFT code, r²SCAN single point with Bader charges (28 atoms, 192 k-points, spin-polarised): 3.2 min on 16 vCPUs (Intel Xeon)."]}}